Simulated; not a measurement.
{"formula": "Li6NBr3", "space_group": "Ibca", "property": "elastic stiffness", "method": {"name": "r²SCAN, from the stresses under strains of about 1% with the atoms relaxed, at 0 K", "program": "dft", "known_error": "In our tests of r²SCAN on semiconductors and insulators without moments, the bulk modulus was typically 6% from the measured one (167 crystals), and the shear modulus 4%, mostly too high (57)."}, "notes": ["The constants are the independent ones, in Voigt's notation, with x along a and y in the plane of a and b.", "The first three moduli are a polycrystal's, as Hill's means of Reuss's and Voigt's bounds, and they give the sound speeds and the Debye temperature. The hydrostatic bulk modulus is a single crystal's, in the limit of zero pressure. The minimum conductivity is Cahill's estimate of what vibrations alone would carry in the same solid fully disordered, at high temperature, and isn't the crystal's.", "An elastically stable crystal can still have unstable vibrations.", "The remaining notes are on the crystal's structure and ground state.", "The gap in r²SCAN is typically 20 to 30% too narrow, by our tests."], "structure": {"cell": {"a": 11.409, "b": 11.508, "c": 22.569}, "sites": [["Li", "16f", 0.0649, 0.1058, 0.0578], ["Li", "16f", 0.1066, 0.1114, 0.4646], ["Li", "16f", 0.1123, 0.0667, 0.9465], ["Li", "16f", 0.1358, 0.142, 0.2191], ["Li", "16f", 0.1462, 0.1792, 0.8067], ["Li", "16f", 0.1839, 0.1442, 0.6934], ["N", "8a", 0, 0, 0], ["N", "8b", 0.25, 0.25, 0.25], ["Br", "8c", 0.4713, 0, 0.25], ["Br", "8d", 0.25, 0.2306, 0], ["Br", "8e", 0, 0.25, 0.1368], ["Br", "8e", 0, 0.25, 0.3857], ["Br", "16f", 0.231, 0.0102, 0.127]], "relaxed_in": "r²SCAN", "starting_structure": "a calculated one from the Materials Project"}, "values": {"bulk_modulus_GPa": 25.6, "shear_modulus_GPa": 13.9, "young_modulus_GPa": 35.4, "poisson_ratio": 0.27, "elastically_stable": true, "elastic_constants_GPa": {"C11": 38.8, "C12": 18.4, "C13": 18.5, "C22": 40.0, "C23": 18.6, "C33": 40.2, "C44": 15.8, "C55": 17.2, "C66": 17.2}, "density_g_per_cm3": 2.65, "hydrostatic_bulk_modulus_GPa": 25.6, "bulk_modulus_bounds_GPa": [25.6, 25.6], "shear_modulus_bounds_GPa": [13.6, 14.3], "universal_anisotropy_index": 0.25, "bulk_over_shear_modulus": 1.84, "young_moduli_along_x_y_z_GPa": [27.2, 28.2, 28.3], "linear_compressibilities_along_x_y_z_per_TPa": [13.7, 12.8, 12.7], "longitudinal_sound_speed_km_per_s": 4.08, "transverse_sound_speed_km_per_s": 2.29, "mean_sound_speed_km_per_s": 2.55, "debye_temperature_K": 287, "minimum_lattice_thermal_conductivity_W_per_m_K": 0.69}, "ground_state": {"method": "r²SCAN", "program": "dft", "energy_above_hull_meV_per_atom": 8, "magnetic_order": "none"}, "run_times": {"this_property": ["r²SCAN relaxation in a fixed cell for the elastic constants, 7 runs (80 atoms, 16 k-points): from 14 s (2 steps) to 85 s (4 steps) on 16 vCPUs, summing to 5.7 min."]}}